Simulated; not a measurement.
{"formula": "C11H19Cl2FeN2PS", "space_group": "P-1", "property": "Bader charges", "method": {"name": "r²SCAN+rVV10, with Bader's analysis of the density", "program": "our DFT code", "known_error": "In our tests on over 100 crystals, our DFT code's and VASP's mean charges of an element differed by 0.01 e in the median, and by about 0.3 e at most, in perchlorates, where our DFT code's match a calculation with all the electrons."}, "notes": ["Sites are numbered by element in the order of the structure's list, and are given only where an element's atoms differ by 0.05 e or more.", "A Bader charge is not an oxidation state: in a salt it's usually smaller, and in an alloy it also counts how the atoms share the space.", "Our own script averages the atoms' charges, and gives any maximum of the density on a bond between two like atoms of a non-metal or metalloid to those atoms.", "The remaining notes are on the crystal's structure and ground state.", "Without a U, the gap in r²SCAN+rVV10 of a compound with moments on an open d shell can be several times too narrow.", "r²SCAN+rVV10 can choose the wrong magnetic order, or give one to a crystal that really has none."], "caution": "The crystal's structure or ground state is in some doubt; see the notes after the results.", "values": {"mean_charges_e": {"N": -1.49, "H": 0.07, "Fe": 1.24, "C": 0.02, "P": 2.53, "S": -0.9, "Cl": -0.69}, "charges_of_unlike_sites_e": {"N1": -1.61, "N2": -1.36, "H1": 0.47, "H2": 0.06, "H3": 0.1, "H4": 0.02, "H5": 0.02, "H6": 0.1, "H7": 0.01, "H8": 0.02, "H9": 0.02, "H10": 0.05, "H11": 0.02, "H12": 0.05, "H13": 0.09, "H14": 0.03, "H15": 0.05, "H16": 0.02, "H17": 0.1, "H18": 0.04, "H19": 0.03, "C1": -0.01, "C2": -0.03, "C3": -0.03, "C4": -0.58, "C5": 1.01, "C6": -0.03, "C7": -0.03, "C8": -0.01, "C9": -0.56, "C10": 0.48, "C11": -0.02}, "mean_basin_volumes_Å3": {"N": 13.3, "H": 6.4, "Fe": 13.2, "C": 9.8, "P": 6.9, "S": 34.0, "Cl": 34.5}}, "structure": {"cell": {"a": 8.198, "b": 10.02, "c": 10.067, "alpha": 85.21, "beta": 69.88, "gamma": 82.39}, "sites": [["N", "2i", 0.0865, 0.2989, 0.2873], ["N", "2i", 0.2828, 0.4201, 0.3398], ["H", "2i", 0.038, 0.6917, 0.7166], ["H", "2i", 0.0284, 0.8726, 0.8665], ["H", "2i", 0.0366, 0.2555, 0.6356], ["H", "2i", 0.0205, 0.9624, 0.3894], ["H", "2i", 0.0485, 0.8779, 0.099], ["H", "2i", 0.1086, 0.4701, 0.6925], ["H", "2i", 0.0644, 0.2814, 0.9684], ["H", "2i", 0.1271, 0.8903, 0.6021], ["H", "2i", 0.1316, 0.4226, 0.0214], ["H", "2i", 0.158, 0.0359, 0.6723], ["H", "2i", 0.2198, 0.968, 0.9876], ["H", "2i", 0.2393, 0.3627, 0.8498], ["H", "2i", 0.2552, 0.7489, 0.4008], ["H", "2i", 0.2367, 0.883, 0.1444], ["H", "2i", 0.3643, 0.1537, 0.9436], ["H", "2i", 0.4228, 0.4113, 0.0567], ["H", "2i", 0.4465, 0.5357, 0.3854], ["H", "2i", 0.4336, 0.7393, 0.9674], ["H", "2i", 0.4718, 0.6492, 0.1148], ["Fe", "2i", 0.4577, 0.2549, 0.3644], ["C", "2i", 0.0137, 0.5355, 0.3246], ["C", "2i", 0.0586, 0.9765, 0.6658], ["C", "2i", 0.0555, 0.6549, 0.3561], ["C", "2i", 0.0548, 0.0652, 0.185], ["C", "2i", 0.1314, 0.419, 0.3162], ["C", "2i", 0.1466, 0.9422, 0.0978], ["C", "2i", 0.1778, 0.3316, 0.9604], ["C", "2i", 0.2141, 0.6576, 0.378], ["C", "2i", 0.3147, 0.2423, 0.0091], ["C", "2i", 0.3219, 0.5386, 0.3692], ["C", "2i", 0.4676, 0.3202, 0.9962], ["P", "2i", 0.2159, 0.1727, 0.1888], ["S", "2i", 0.3894, 0.0731, 0.2705], ["Cl", "2i", 0.2858, 0.6663, 0.766], ["Cl", "2i", 0.3976, 0.2266, 0.5981]], "relaxed_in": "r²SCAN+rVV10", "starting_structure": "a measured one from the Crystallography Open Database"}, "ground_state": {"method": "r²SCAN+rVV10", "program": "our DFT code", "energy_above_hull_meV_per_atom": 127, "magnetic_order": "ferromagnetic", "kind_of_order_is_decided_in_this_method": false}, "notes_on_the_results": {"notes": ["The remaining notes are on the crystal's structure and ground state.", "The magnetic order is undecided, since the lowest states are too close to rank with confidence."]}, "run_times": {"this_property": ["Our DFT code, r²SCAN+rVV10 single point with Bader charges (74 atoms, 60 k-points, spin-polarised): 2.5 min on 16 vCPUs (Intel Xeon)."]}}